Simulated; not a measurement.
{"formula": "Sc2Mn2Fe15", "space_group": "R-3m", "property": "plasma frequency and Fermi velocity", "method": {"name": "r²SCAN", "program": "The DFT code and BoltzTraP2 26.3.1", "known_error": "In our tests on 28 metals, its plasma frequencies missed the measured ones by 13% in the median and were mostly too high, most of all in the magnets Fe and FeSn, at 1.7 and 2.6 times the measured."}, "notes": ["BoltzTraP2 interpolated the bands from 1794 irreducible k-points. The sums over the Fermi surface are at 300 K, without spin–orbit coupling. The plasma frequency is Drude's, unscreened. All electrons are taken to have one mean free path λ, which isn't calculated. Correlations that make electrons heavier are left out.", "These are the figures of the magnetic order that is given, and can change much with that order.", "The remaining notes are on the crystal's structure and ground state.", "r²SCAN puts the magnetic metals Cr, Fe and Co too low in energy beside many of their compounds, so one that has been made can seem unstable, most of all where that element is among its competing phases.", "r²SCAN can give a metal moments that are too large, or that the real one lacks, and can choose the wrong order."], "structure": {"cell": {"a": 8.517, "c": 12.202}, "sites": [["Sc", "6c", 0, 0, 0.3458], ["Mn", "6c", 0, 0, 0.105], ["Fe", "9d", 0.5, 0, 0.5], ["Fe", "18f", 0.3036, 0, 0], ["Fe", "18h", 0.1693, 0.8307, 0.1775]], "relaxed_in": "r²SCAN", "starting_structure": "a guess, made by putting other elements into a known structure and scaling its cell"}, "values": {"plasma_frequency_eV": 3.37, "rms_fermi_velocity_1e5_m_per_s": 2.85, "resistivity_times_mean_free_path_1e-16_ohm_m2": 18.0, "lowest_plasma_frequency_eV": 3.2, "highest_plasma_frequency_eV": 3.68, "resistivity_times_mean_free_path_along_best_axis_1e-16_ohm_m2": 15.1, "resistivity_times_mean_free_path_along_worst_axis_1e-16_ohm_m2": 19.9, "spin_polarisation_of_current_percent": 71}, "ground_state": {"method": "r²SCAN", "program": "dft", "energy_above_hull_meV_per_atom": 86, "magnetic_order": "ferrimagnetic"}, "notes_on_the_results": {"notes": ["The plasma frequency is 3.20 eV in the ab plane and 3.68 along c, with a root mean square of 3.37.", "The resistivity times λ is 19.9 × 10⁻¹⁶ Ω m² in the ab plane and 15.1 along c, with a harmonic mean of 18.0.", "The mean plasma frequency is 3.11 eV for the majority spin and 1.28 eV for the minority spin, which add in squares. In these sums the two spins have 0.13 and 0.59 states per eV and atom, with root-mean-square velocities of 6.30 and 1.20 × 10⁵ m/s. With one relaxation time, the current's spin polarisation is 71%, in favour of the majority spin."]}, "run_times": {"this_property": ["r²SCAN single point with band energies, 23 runs (19 atoms, 400 k-points, spin-polarised): from 37 s (bands at 50 k-points) to 2.1 min (bands at 224 k-points) on 16 vCPUs, summing to 30 min.", "BoltzTraP2, band interpolation and Boltzmann transport, 5 runs (19 atoms, 21 bands): from 6 s (50 irreducible k-points) to 38 s (1,794 irreducible k-points) on 4 vCPUs (AMD EPYC), summing to 70 s.", "Together these used 8.0 vCPU-hours."]}}